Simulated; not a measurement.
{"formula": "ZnF2", "space_group": "P4_2/mnm", "property": "the optical frequencies, with the atoms that move in each", "method": {"name": "lattice dynamics at Γ, starting from the crystal as relaxed in r²SCAN+rVV10", "program": "our DFT code", "run_in": "r²SCAN+rVV10", "as_run": ["Our DFT code calculated the vibrations at Γ from displacements in r²SCAN+rVV10, for the relaxed crystal."], "in_general": "The harmonic frequencies at the zone centre of the primitive cell are calculated in the ground state's own method and magnetic order, for a metal or an insulator. They leave out the longitudinal shift, anharmonicity and the rest of the zone, so they can't show that a crystal is stable. Against 15 or more crystals' measurements, r²SCAN's and HSE06's highest frequency was typically 2 or 3% off, more if soft. Our DFT code gives the force constants, or VASP the forces on displaced atoms, from which our own scripts take them. The scripts impose the crystal's symmetry and the acoustic sum rule, and find the modes."}, "notes": ["Our DFT code calculated the vibrations at Γ from displacements in r²SCAN+rVV10, for the relaxed crystal."], "values": {"lowest_optical_vibration_at_Γ_in_cm⁻¹": 45, "highest_vibration_at_Γ_without_the_longitudinal_shift_in_cm⁻¹": 530}, "structure": {"cell": {"a": 4.681, "c": 3.122}, "sites": [["Zn", "2a", 0, 0, 0], ["F", "4f", 0.3029, 0.3029, 0]], "relaxed_in": "r²SCAN+rVV10", "starting_structure": "a measured one from the Crystallography Open Database"}, "notes_on_the_results": {"notes": ["Optical vibrations at Γ in cm⁻¹, each with the element that has the largest share of its kinetic energy: 45 (100% F), 118 (83% Zn), 165 (×2, 73% F), 250 (×2, 98% Zn), 250 (100% F), 254 (×2, 100% F), 303 (63% F), 354 (100% F), 368 (83% F), 401 (×2, 87% F), 530 (100% F). In a polar crystal these are the transverse frequencies.", "Each element's frequency in cm⁻¹, if one of its atoms moved in every primitive cell, all in step, with the other atoms held, as a root mean square over sites and directions: Zn 202 and F 302. That leaves out the forces between an atom and its own copies, the nearest 3.1 Å away, so an atom that moved alone could be far faster. The root mean square of all the frequencies at Γ, with the three acoustic ones as zero, is 273 cm⁻¹."]}, "run_times": {"this_calculation": ["Our DFT code, r²SCAN+rVV10 finite-difference Γ-point phonons with their ground state (6 atoms, 128 k-points): 63 s on 4 vCPUs (Intel Xeon)."]}}